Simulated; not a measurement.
{"formula": "BiSeBr", "space_group": "Pnma", "property": "Bader charges", "method": {"name": "r²SCAN+rVV10, with Bader's analysis of the density", "program": "our DFT code", "known_error": "In our tests on over 100 crystals, our DFT code's and VASP's mean charges of an element differed by 0.01 e in the median, and by about 0.3 e at most, in perchlorates, where our DFT code's match a calculation with all the electrons."}, "notes": ["A Bader charge is not an oxidation state: in a salt it's usually smaller, and in an alloy it also counts how the atoms share the space.", "Our own script averages the atoms' charges, and gives any maximum of the density on a bond between two like atoms of a non-metal or metalloid to those atoms.", "The values leave out spin–orbit coupling.", "The remaining notes are on the crystal's structure and ground state.", "Without spin–orbit coupling, the gap in r²SCAN+rVV10 of a compound of Pb, Bi or Po can be far wider than the real one, as it is in PbTe and Bi₂Te₃.", "With spin–orbit coupling a gap in r²SCAN+rVV10 is usually too narrow, so it needn't be nearer the real one than the gap without."], "structure": {"cell": {"a": 8.295, "b": 4.114, "c": 10.473}, "sites": [["Bi", "4c", 0.1305, 0.25, 0.1336], ["Se", "4c", 0.3191, 0.25, 0.4513], ["Br", "4c", 0.0204, 0.25, 0.6863]], "relaxed_in": "r²SCAN+rVV10", "starting_structure": "a calculated one from the Materials Project"}, "values": {"mean_charges_e": {"Bi": 1.23, "Se": -0.64, "Br": -0.6}, "mean_basin_volumes_Å3": {"Bi": 24.3, "Se": 29.9, "Br": 35.1}}, "ground_state": {"method": "r²SCAN+rVV10", "program": "our DFT code", "energy_above_hull_meV_per_atom": 0, "magnetic_order": "none"}, "run_times": {"this_property": ["Our DFT code, r²SCAN+rVV10 single point with Bader charges (12 atoms, 120 k-points): 28 s on 4 vCPUs (AMD EPYC)."]}}